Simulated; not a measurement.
{"step": "Al–Sn + HCl → Al–Cl + H–Sn", "site": "one of the stack's own Al–Sn bonds", "place": "0.7 Å into the SnO from interface 1, SnO(001) under amorphous Al₂O₃", "stack": "amorphous Al₂O₃ on SnO(001)", "series": ["the reactions of one bond (at Sn42–Al124, one of the stack's own Al–Sn bonds) in a stack of amorphous Al₂O₃ on SnO(001), by the reagent"], "model": "The clean cell has 221 atoms and is 10.7 × 10.7 Å in the plane. It repeats 15 Å of SnO and 13 Å of amorphous Al₂O₃, with no vacuum. The periodic stack has 15 Å of SnO(001), at its own lattice, and 13 Å of amorphous Al₂O₃, with two abrupt interfaces and no hydrogen. The glass was melted and quenched between the crystal's faces, with springs to keep the crystal whole, on the learned potential NEP89, and then annealed on the learned potential PET-MAD, while a restraint kept the layers from polarising along the normal. This one was chosen from 8 that r²SCAN+rVV10 relaxed, by their energies, gaps, built-in fields and odd coordinations. r²SCAN+rVV10 aged it by keeping whichever of 350 local disturbances lowered it, and relaxed its atoms and its period. Every Sn keeps its four O neighbours, and the outer ones' lone pairs face the glass. Three of those bond to Al, at 2.65 to 2.96 Å, and no other bond crosses. The disorder of so small a cell leaves a built-in field of about 0.2 V/nm in the SnO, in r²SCAN+rVV10. It is one model of many possible local structures.", "method": "Plane-wave PAW DFT in our DFT code, with waves that fade out about a cutoff of 510 eV and end at 561, the one k-point (¼, ¼, ¼) and 0.01 eV of Gaussian smearing. A model of springs sketched routes for this step, with its possible partners and the sides from which they meet. PET-MAD and another learned potential followed those, and proposed 2 routes. The meta-GGA r²SCAN took a single point at each one's top, and relaxed the ends of each, with all atoms free in a fixed lattice. It ran a climbing-image nudged elastic band of five inner images on 1 of them. The screened hybrid HSE06 then relaxed that route's ends and band again. The values in the double range-separated hybrid HISS are single points on HSE06's structures. The values in the GGA RPBE are single points on r²SCAN's structures. In this stack r²SCAN has rVV10 and HSE06 has D3(BJ), and the others have no dispersion. The periodic images of each stage's fitted dipole are removed by this study's own model of layered dielectrics. Every functional's start, top and end were solved with a search for lower electronic states. This is one step at one site of one model, and another mechanism can be lower. The energies have no vibrations, tunnelling or temperature.", "known_errors": "Against 10 measured activation energies of H₂'s reaction with dangling bonds and of the H's loss, with zero-point terms, HSE06 was 0.35 eV off on average (16% of their size). That missed our marks, but beat predicting no change between like cases. The others' mean misses were: HISS 0.36 eV (17%), r²SCAN 0.39 eV (18%). At the Si and Ge of a channel, its barriers counted from H₂ in the gas were on average 0.33 eV too low (21%), and its energies to free an H atom 0.48 eV too high (18%). Some of the measured barriers count from H₂ dissolved in the oxide, which could move that first error by 0.1 eV (6%) either way. Those are all in Si, SiGe, SiC or SiO₂, and no other material's, passivant's or step's energy was checked. In 162 cases drawn at random, a wider search from another seed found a top over 0.1 eV lower in r²SCAN for 11, by up to 1.05 eV (65% of its barrier). In 124 cases, VASP's r²SCAN barrier on the same structures differed by 0.01 eV on average (0.9%).", "conventions": "The reaction energy is the end's less the start's. Each is this route's own local minimum, with the reactants or the products side by side, and their lowest form can lie well under it. Atoms keep their numbers in the clean stack, but for added ones and the site's own H, which follow those, and z runs across the layers. Each near atom is given in one periodic image, so a bond may cross the cell's edge. An IAO charge is an atom's charge in our DFT code's intrinsic atomic orbitals.", "bonds_in_HSE06": {"broken": ["Sn42–Al124", "Cl222–H223"], "formed": ["Sn42–Cl222", "Sn42–H223", "Al124–Cl222", "Al124–H223"]}, "barrier_eV": {"HSE06": 1.17, "HISS": 1.26, "r²SCAN": 1.09, "RPBE": 1.01}, "reverse_barrier_eV": {"HSE06": 0.82, "HISS": 0.84, "r²SCAN": 0.7, "RPBE": 0.31}, "reaction_energy_eV": {"HSE06": 0.35, "HISS": 0.42, "r²SCAN": 0.4, "RPBE": 0.7}, "eV over the neutral site alone and HCl in the gas": {"start": {"HSE06": -0.22, "HISS": 0.35, "r²SCAN": -0.15, "RPBE": 0.96}, "top": {"HSE06": 0.95, "HISS": 1.61, "r²SCAN": 0.94, "RPBE": 1.97}, "end": {"HSE06": 0.13, "HISS": 0.76, "r²SCAN": 0.24, "RPBE": 1.66}}, "agreement_of_the_functionals": {"spread_of_the_barrier": "0.25 eV, or 21% of HSE06's barrier", "all_give_the_reaction_energy_one_sign": true}, "paths": {"HSE06": {"distance_along_it_angstrom": [0.0, 1.47, 3.0, 4.22, 5.32, 6.36, 7.37], "uncorrected_energy_eV": [0.0, 0.22, 1.17, 0.73, 0.48, 0.39, 0.37], "lengths_angstrom": {"Sn42–Al124": [2.7, 2.72, 2.99, 3.3, 3.24, 3.21, 3.21], "Sn42–Cl222": [3.88, 3.84, 3.31, 3.08, 2.53, 2.51, 2.57], "Sn42–H223": [3.55, 3.0, 1.88, 1.74, 1.79, 1.81, 1.78], "Al124–Cl222": [3.89, 3.91, 3.46, 3.52, 2.98, 2.6, 2.45], "Al124–H223": [2.8, 2.62, 1.97, 1.68, 1.67, 1.73, 1.82], "Cl222–H223": [1.33, 1.29, 1.83, 2.74, 2.77, 2.71, 2.7]}}, "r²SCAN": {"distance_along_it_angstrom": [0.0, 0.98, 2.13, 3.19, 4.62, 5.96, 7.3], "uncorrected_energy_eV": [0.0, 0.05, 0.36, 1.09, 0.68, 0.45, 0.4], "lengths_angstrom": {"Sn42–Al124": [2.68, 2.68, 2.73, 2.96, 3.28, 3.22, 3.18], "Sn42–Cl222": [3.79, 3.85, 3.65, 3.33, 2.94, 2.51, 2.56], "Sn42–H223": [3.5, 3.41, 2.56, 1.87, 1.74, 1.81, 1.79], "Al124–Cl222": [3.85, 3.91, 3.74, 3.49, 3.44, 2.86, 2.52], "Al124–H223": [2.76, 2.73, 2.53, 1.95, 1.67, 1.67, 1.78], "Cl222–H223": [1.35, 1.33, 1.31, 1.88, 2.79, 2.77, 2.73]}}}, "hydrogen's_vibrations_in_r²SCAN": {"moving_atoms_with_all_others_held": ["H223"], "harmonic_modes_per_cm": {"start": [656, 839, 1952], "top": ["589i", 710, 1428], "end": [605, 1125, 1773]}, "zero_point_energy_to_add_eV": {"barrier": {"H": -0.081, "D": -0.057}, "reverse_barrier": {"H": -0.085, "D": -0.06}, "reaction_energy": {"H": 0.003, "D": 0.002}}}, "rates": {"about": "Estimates as (kT/h) exp(−barrier/kT), with any zero-point term above, and with no entropy or tunnelling. They are for atoms that already lie as at that end, so the supply of a reactant isn't in them. A barrier under 0.15 eV has none, nor has a path with no top between its ends, or an end that is held or that lies over a dip. The isotope ratio is from the harmonic partition functions of the modes above. An error of 0.1 eV is a factor of 18 at 125 °C, and of 6 at 400 °C.", "forward at 125 °C": {"log10_per_second": {"HSE06": -0.9, "HISS": -2.0, "r²SCAN": 0.1, "RPBE": 1.2}, "spread_in_decades": 3.2, "rate_over_that_with_D_for_every_moving_H": 2.1}, "forward at 400 °C": {"log10_per_second": {"HSE06": 5.0, "HISS": 4.3, "r²SCAN": 5.6, "RPBE": 6.2}, "spread_in_decades": 1.9, "rate_over_that_with_D_for_every_moving_H": 1.7}, "reverse at 125 °C": {"log10_per_second": {"HSE06": 3.6, "HISS": 3.4, "r²SCAN": 5.1, "RPBE": 10.1}, "spread_in_decades": 6.7, "rate_over_that_with_D_for_every_moving_H": 2.2}, "reverse at 400 °C": {"log10_per_second": {"HSE06": 7.6, "HISS": 7.5, "r²SCAN": 8.5, "RPBE": 11.5}, "spread_in_decades": 4.0, "rate_over_that_with_D_for_every_moving_H": 1.7}}, "electrons_in_HSE06": {"gap of SnO, eV": 0.24, "start": {"iao_charges": {"Cl222": -0.18, "H223": 0.24, "Sn42": 1.15, "Al124": 1.03}}, "top": {"iao_charges": {"Cl222": -0.4, "H223": 0.01, "Sn42": 1.38, "Al124": 1.17}, "localised orbitals over the valence edge of SnO": [{"eV": 1.7, "spin": "both", "filling": 0.0, "largest_shares": {"Sn42": 0.15, "H223": 0.12, "O82": 0.08, "O81": 0.06}}]}, "end": {"iao_charges": {"Cl222": -0.3, "H223": -0.2, "Sn42": 1.51, "Al124": 1.18}, "localised orbitals over the valence edge of SnO": [{"eV": 1.86, "spin": "both", "filling": 0.0, "largest_shares": {"Sn42": 0.14, "H223": 0.07, "O82": 0.06, "O71": 0.05}}]}}, "ends_in_HSE06": {"start": [{"atom": "Cl222", "bonds_angstrom": {"H223": 1.328}}, {"atom": "H223", "bonds_angstrom": {"Cl222": 1.328}}, {"atom": "Sn42", "bonds_angstrom": {"O94": 2.074, "O82": 2.076, "O71": 2.118, "O81": 2.151, "Al124": 2.698}}, {"atom": "Al124", "bonds_angstrom": {"O199": 1.856, "O215": 1.889, "O166": 1.908, "O217": 1.95, "Sn42": 2.698}}], "end": [{"atom": "Cl222", "bonds_angstrom": {"Al124": 2.455, "Sn42": 2.572}, "bond_angles_degrees": [79.4]}, {"atom": "H223", "bonds_angstrom": {"Sn42": 1.783, "Al124": 1.821}, "bond_angles_degrees": [126.1]}, {"atom": "Sn42", "bonds_angstrom": {"H223": 1.783, "O94": 2.017, "O82": 2.038, "O71": 2.052, "O81": 2.098, "Cl222": 2.572}}, {"atom": "Al124", "bonds_angstrom": {"H223": 1.821, "O166": 1.861, "O215": 1.885, "O199": 1.916, "O217": 1.959, "Cl222": 2.455}}]}, "near_atoms_in_HSE06_angstrom": {"start": {"H223": [-1.28, -0.69, 1.3], "Cl222": [-2.33, -0.06, 0.79], "Sn42": [0.8, -0.04, -1.49], "Al124": [1.5, -0.66, 1.04], "O166": [0.01, -1.13, 2.14], "O215": [1.92, 1.0, 1.84], "O71": [-0.64, 1.3, -2.27], "O94": [-0.45, -1.35, -2.49], "O217": [1.55, -2.6, 0.82], "Sn43": [-1.81, -2.74, -1.29], "O81": [2.22, -1.33, -2.46], "O82": [1.99, 1.32, -2.51], "O201": [-0.56, 1.35, 3.2], "Al114": [0.98, 2.11, 2.83], "O199": [3.33, -0.92, 1.21], "Sn45": [-2.03, 2.74, -1.26], "Al138": [-0.52, -0.32, 3.65], "Al143": [0.65, -2.8, 2.32], "Al136": [3.71, 0.53, 2.12], "Al134": [3.19, -2.64, 1.69], "O219": [2.13, -2.44, 3.23], "Sn33": [0.87, -2.72, -3.65], "Sn46": [-4.69, -0.02, -1.31], "O188": [-2.12, -0.54, 4.15], "Sn47": [3.64, -2.73, -1.44], "Sn40": [3.48, 0.01, -3.68], "O200": [-3.06, -3.13, 2.87]}, "top, those over 0.1 Å from the start": {"H223": [0.0, 0.0, 0.0], "Cl222": [-1.78, 0.24, 0.34], "Sn42": [0.84, 0.07, -1.68], "Al124": [1.44, -0.73, 1.14], "O166": [0.04, -1.21, 2.2], "O71": [-0.55, 1.43, -2.4], "O94": [-0.42, -1.25, -2.56], "Sn43": [-1.74, -2.63, -1.27], "O81": [2.27, -1.23, -2.37], "O82": [2.09, 1.45, -2.47], "Sn45": [-1.91, 2.84, -1.25], "Al138": [-0.59, -0.4, 3.62], "Sn46": [-4.5, 0.04, -1.17], "O188": [-2.2, -0.62, 4.13], "Sn47": [3.72, -2.71, -1.38], "Sn40": [3.64, 0.06, -3.6], "O200": [-3.14, -3.22, 2.88]}, "end, those over 0.1 Å from the start": {"H223": [1.99, -0.25, -0.48], "Cl222": [-0.6, 0.28, 0.1], "Sn42": [1.0, 0.12, -1.91], "Al124": [1.37, -0.74, 1.16], "O166": [0.02, -1.27, 2.33], "O215": [1.86, 0.92, 1.91], "O71": [-0.36, 1.45, -2.69], "O94": [-0.27, -1.27, -2.65], "O217": [1.47, -2.68, 0.9], "Sn43": [-1.72, -2.57, -1.43], "O81": [2.38, -1.17, -2.82], "O82": [2.27, 1.53, -2.65], "O201": [-0.65, 1.23, 3.3], "Al114": [0.89, 1.99, 2.9], "O199": [3.25, -1.05, 1.38], "Sn45": [-1.84, 2.89, -1.47], "Al138": [-0.6, -0.45, 3.74], "Al143": [0.58, -2.92, 2.42], "Al136": [3.62, 0.43, 2.21], "Al134": [3.09, -2.75, 1.81], "O219": [2.08, -2.65, 3.37], "Sn33": [0.94, -2.64, -3.85], "Sn46": [-4.37, 0.18, -1.39], "O188": [-2.22, -0.66, 4.21], "Sn47": [3.66, -2.51, -1.53], "Sn40": [3.79, 0.23, -3.8], "O200": [-3.18, -3.27, 2.96]}}, "run_times": ["r²SCAN relaxation in our DFT code (221 atoms): 80 s on 16 vCPUs (AMD EPYC).", "r²SCAN single point with a search for lower states in our DFT code (221 atoms): 106 s on 16 vCPUs (AMD EPYC).", "sketches of the reaction's routes from a model of springs: 3 s on 2 vCPUs (AMD EPYC).", "searches for saddles and their ends with a learned potential, and not DFT (223 atoms): 63 s on one shared H100.", "r²SCAN single point in our DFT code, 2 runs (223 atoms): 49 to 63 s each on 16 vCPUs (AMD EPYC, Intel Xeon).", "r²SCAN relaxation of a reaction's end in our DFT code, 2 runs (223 atoms): 146 to 163 s each on 16 vCPUs (Intel Xeon, Intel Xeon 6975P-C).", "search of the reaction's routes with the learned potential PET-MAD (223 atoms): 566 s on 16 vCPUs (AMD EPYC).", "r²SCAN relaxation of a reaction's end in our DFT code, 2 runs (223 atoms): 12 to 13 s each on one H100.", "r²SCAN elastic band in our DFT code (223 atoms): 46 s on one H100.", "r²SCAN single point with a search for lower states in our DFT code, 3 runs (223 atoms): 12 s each on one H100.", "HSE06 relaxation in our DFT code (221 atoms): 338 s on 16 vCPUs (AMD EPYC).", "HSE06 single point with a search for lower states in our DFT code (221 atoms): 36 s on one H200.", "HSE06 relaxation of a reaction's end in our DFT code, 2 runs (223 atoms): 20 to 22 s each on one H100.", "HSE06 elastic band in our DFT code (223 atoms): 113 s on one H100.", "HSE06 single point with a search for lower states in our DFT code, 3 runs (223 atoms): 37 to 38 s each on one H100.", "HISS single point with a search for lower states in our DFT code, 3 runs (223 atoms): 52 to 60 s each on one H100.", "HISS single point with a search for lower states in our DFT code (221 atoms): 60 s on one H200.", "RPBE single point with a search for lower states in our DFT code, 3 runs (223 atoms): 10 to 11 s each on one H100.", "RPBE single point with a search for lower states in our DFT code (221 atoms): 91 s on 16 vCPUs (AMD EPYC).", "r²SCAN displacements of hydrogen in our DFT code, 3 runs (223 atoms): 266 to 310 s each on 16 vCPUs (AMD EPYC 9755, Intel Xeon 6975P-C)."]}